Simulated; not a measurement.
{"fragment": "Mo(C6H6)2", "formula": "MoC12H12", "covered_by": "NH*, 18 in the cell, or 10.8 a nm²", "abbreviations": {"C6H6": "benzene, C6H6"}, "face": "Mo(321)", "about": "Part of a network of reactions for the thermal atomic layer deposition of Mo on itself. The slab was cut from the crystal at rev-vdW-DF2's lattice (a = 3.149 Å), and is 8.2 Å thick, with its lowest 45% of atoms held. It has narrow (110) terraces, between close-packed steps. In rev-vdW-DF2's tests of this slab with Cl, CO and an adatom, a finer k-mesh than the energies' moved an energy of adsorption by up to 0.02 eV (0.9%), a wider cell (where the site was the same) by 0.010 eV (0.5%), and more held layers by 0.007 eV (0.4%), where the percentages are of those energies' mean size.", "method": "Plane-wave PAW DFT in our DFT code. rev-vdW-DF2 made the structures and vibrations, from starts that learned potentials proposed, and r²SCAN+rVV10, optB88-vdW and RPBE are single points on those structures. optB88-vdW is close kin to rev-vdW-DF2, so their agreement shows little. RPBE has no dispersion, so it binds large fragments too weakly, to the slab and to each other. A star marks what is adsorbed. Energies are electronic, with no zero-point energy unless they say so. PET-MAD ran with D3 dispersion. The slab is Mo99, with its lowest 45 atoms held, in a cell of 1.67 nm² by 30 Å, with a dipole correction. Its k-mesh is 2×2 shifted for structures and 2×2 shifted for energies, which are extrapolated from a Gaussian smearing of 0.2 eV. Each energy had a search for lower electronic states. rev-vdW-DF2's also tested for a magnet, and the other methods have spin only where it found one. In a bond or a structure the slab's atoms are marked (s) and the layer's (l), and z is from the slab's highest atom under the layer alone. Atoms count as bonded within 1.22 times the sum of their covalent radii plus 0.1 Å, and hollows of different stacking aren't told apart. Wavenumbers are with the slab held still, so by the reduced mass the stretch of a bond to one of its atoms is too low, by up to about half where that atom is much the lighter. The layer is held still too, so the stretch of a heavy atom's bond to one of its light atoms can be several times too low. The layer's copies are spectators, and whatever the equation names is added to them. Every structure has that same count, which stay whole on the slab but are arranged anew, and its energy is taken against the layer alone, as its own search arranged it, which needn't be the lowest way. What is added can squeeze the spectators into the rest of a small cell, which can cost more than on a wide face at this coverage. Only a metal atom that is added, bare or in a complex, may bond to spectators, and not if one of its ligands is their like. Any other bond to one counts as another species, and so as another step. Whether such a layer would form, or last at a process's temperature, isn't tested here.", "the_layer_alone_in_rev-vdW-DF2": {"copies_by_their_bonds": {"N to 3 Mo": 18}}, "known_errors": ["Against 9 binding energies of H, O and small molecules on Ru, Rh and Ir, derived from measurements, the mean absolute error was 0.33 eV (29% of the mean size) in rev-vdW-DF2, 0.49 (43%) in r²SCAN+rVV10, 0.33 (29%) in optB88-vdW and 0.29 (25%) in RPBE. In rev-vdW-DF2, all of them were too strong. RPBE's error is mostly that of NH₃ and two alkanes, which it binds too weakly or not at all. In rev-vdW-DF2, 7 differences between them of over 0.2 eV (0.61 on average) were 25% off, and 100% had the right sign. So rev-vdW-DF2 missed our pass mark (0.2 eV and 25%, with differences under 50% off and 85% right in sign). Trends between faces are barely tested. No measured case had a halogen, a precursor or a large ligand, or was on Mo or a compound.", "In all 26 whole reactions that were checked against tabulated enthalpies (of metal halides, carbonyls and RuO₄), all four methods put the way from the gaseous precursor to the film too far uphill, by a mean 1.6 to 1.9 eV a molecule (47% to 57% of the mean size). Their spread doesn't show this error, and how it's shared among the steps is unknown.", "That check is of clean faces. Among spectators only two values were checked, water's binding among O on Ru and CO's barrier to burning among O on Rh (with 0.44 of a layer, against the measured 0.5), and the mean absolute error was 0.18 eV (20% of the mean size) in rev-vdW-DF2, 0.33 (37%) in r²SCAN+rVV10, 0.18 (21%) in optB88-vdW and 0.27 (30%) in RPBE. These are too few for a pass.", "A lower arrangement may exist. A fragment that is no step's reactant has seldom had such a start.", "Of 161 random states and tops on covered faces, a search twice as long from another seed found one lower by over 0.1 eV for 29 (18%), by 1.12 eV at most, and only a higher one for 25. It found one for 1 of the 2 that had none.", "In 14 random cases with no spin in the narrower cells, VASP's r²SCAN+rVV10 gave the saddles' heights over their two ends within 0.008 eV of this program's on average (1.0% of their mean size), and 0.04 eV at worst."], "search": "The learned potential PET-MAD relaxed 56 starts, and then 96 changes to the lowest. The starts brought the free molecule down onto the layer or into a hole in it, or took its poses from the clean face, so a lower form may lie behind a barrier. One more had DFT's state on the clean face, held while the spectators settled. Some were set aside, as two spectators came within bonding distance (20 starts). Another learned potential relaxed the lowest again. DFT relaxed 6 of the proposed structures.", "reaction": "Mo(C6H6)2(g) → Mo(C6H6)2*", "its_energy_eV": {"covered": {"rev-vdW-DF2": -0.57, "r²SCAN+rVV10": -0.73, "optB88-vdW": -0.75, "RPBE": 0.35, "range": "1.10 eV, 183% of their mean size (0.18 eV without RPBE)", "signs": "differ, but only by RPBE's"}, "clean": {"rev-vdW-DF2": -5.3, "r²SCAN+rVV10": -5.86, "optB88-vdW": -5.04, "RPBE": -2.62}}, "rise_from_the_clean_face_eV": {"rev-vdW-DF2": 4.73, "r²SCAN+rVV10": 5.13, "optB88-vdW": 4.29, "RPBE": 2.97, "range": "2.16 eV, 50% of their mean size (0.84 eV without RPBE)", "signs": "agree"}, "in_rev-vdW-DF2": {"bonded": "it lies clear of the slab", "bonded_on_the_clean_face": "Mo to 6 Mo; C to 2 Mo (×4); C to 1 Mo (×5)", "bonds_to_the_slab_Å": "none, and the nearest contact is 2.95 Å", "own_bonds_Å": {"Mo1–C2": 2.28, "Mo1–C4": 2.28, "C2–C4": 1.42, "Mo1–C6": 2.28, "C4–C6": 1.42, "Mo1–C8": 2.28, "C6–C8": 1.42, "Mo1–C10": 2.28, "C8–C10": 1.42, "Mo1–C12": 2.27, "C2–C12": 1.42, "C10–C12": 1.42, "Mo1–C14": 2.28, "Mo1–C16": 2.28, "C14–C16": 1.42, "Mo1–C18": 2.28, "C16–C18": 1.42, "Mo1–C20": 2.28, "C18–C20": 1.42, "Mo1–C22": 2.27, "C20–C22": 1.42, "Mo1–C24": 2.27, "C14–C24": 1.42, "C22–C24": 1.42}, "bader_charge_e": -0.03, "bader_charges_e": {"Mo1": 0.98, "C2": -0.11, "C4": -0.11, "C6": -0.11, "C8": -0.11, "C10": -0.11, "C12": -0.13, "C14": -0.11, "C16": -0.11, "C18": -0.11, "C20": -0.11, "C22": -0.11, "C24": -0.12}, "work_function_eV": {"the_layer_alone": 2.89, "with_it": 2.81}, "wavenumbers_cm-1": "24 28 35 40 43 65 75 115 119 278 344 345 347 355 375 426 431 450 453 586 587 610 620 620 622 771 774 806 808 822 829 848 853 893 895 898 900 961 963 981 985 988 989 989 993 1103 1106 1120 1122 1124 1126 1307 1309 1372 1389 1410 1412 1414 1416 1438 1439 1492 1492 3009 3033 3047 3050 3057 3057 3061 3063 3068 3069 3074 3075", "to_the_nearest_spectators_Å": ["H13–H(l) 2.03", "H25–H(l) 2.05", "H13–H(l) 2.08"], "structure_Å": "Mo1 0.00 0.00 4.91; C2 1.98 0.24 3.82; H3 2.36 -0.35 2.97; C4 2.26 -0.17 5.15; H5 2.85 -1.07 5.34; C6 1.75 0.59 6.24; H7 1.95 0.27 7.27; C8 0.97 1.75 6.00; H9 0.57 2.32 6.84; C10 0.69 2.16 4.67; H11 0.07 3.04 4.48; C12 1.20 1.40 3.58; H13 0.95 1.69 2.55; C14 -2.26 0.17 4.67; H15 -2.85 1.08 4.52; C16 -1.98 -0.28 5.99; H17 -2.37 0.27 6.85; C18 -1.20 -1.45 6.19; H19 -0.98 -1.79 7.21; C20 -0.69 -2.17 5.08; H21 -0.07 -3.06 5.23; C22 -0.96 -1.71 3.76; H23 -0.55 -2.25 2.89; C24 -1.74 -0.54 3.56; H25 -1.92 -0.17 2.54; H(l) 2.29 1.28 1.08; H(l) -2.53 -1.51 1.11; H(l) 1.30 3.50 1.59"}, "notes": ["Mo(C6H6)2* is bound differently on the clean face (Mo to 6 Mo; C to 2 Mo (×4); C to 1 Mo (×5)), so the two faces' values are of unlike states."], "doubts": ["Some of these results are doubtful; see the notes after them."], "notes_on_the_results": {"doubts": ["In rev-vdW-DF2 1 of 6 starts of Mo(C6H6)2* didn't stay as they were. The lowest of those became Mo(C6H6)* + C6H6*, 3.71 eV above the given state, which may be short-lived.", "On PET-MAD 8 of 56 starts of Mo(C6H6)2* broke up, so it may split where it reaches the slab, as most of those starts put it in a ready hole in the layer. Its state is only the lowest that stayed whole.", "Mo(C6H6)2* on the clean face has a ring that lies on the slab, and holds its Mo by only one carbon, so it's well on the way to splitting."]}, "run_times": ["a search for a fragment's layers with the learned potential PET-MAD (171 atoms): 4,834 s on 16 vCPUs (Intel Xeon).", "anneals by molecular dynamics, and relaxations with a learned potential, and not DFT (135 atoms): 93 s on one shared H100.", "relaxations with a learned potential, and not DFT, 2 runs (135 to 160 atoms): 2 s each on one shared H100.", "rev-vdW-DF2 relaxation of a slab in our DFT code, 10 runs (135 to 160 atoms): 174 to 2,808 s each on 16 vCPUs (AMD EPYC, Intel Xeon).", "rev-vdW-DF2 single point on a slab in our DFT code, with a search for lower electronic states, 7 runs (135 to 160 atoms): 61 to 3,260 s each on 16 vCPUs (AMD EPYC, Intel Xeon).", "a search for a fragment's poses with the learned potential PET-MAD (124 atoms): 1,890 s on 16 vCPUs (AMD EPYC).", "a search for a fragment's poses among spectators with the learned potential PET-MAD (160 atoms): 2,200 s on 16 vCPUs (Intel Xeon).", "a search for spectators' places around a held fragment with the learned potential PET-MAD (160 atoms): 231 s on 16 vCPUs (Intel Xeon).", "r²SCAN+rVV10 single point on a slab in our DFT code, with a search for lower electronic states, 4 runs (135 to 160 atoms): 401 to 942 s each on 16 vCPUs (AMD EPYC, Intel Xeon).", "optB88-vdW single point on a slab in our DFT code, with a search for lower electronic states, 4 runs (135 to 160 atoms): 78 to 213 s each on 16 vCPUs (AMD EPYC, Intel Xeon).", "RPBE single point on a slab in our DFT code, with a search for lower electronic states, 4 runs (135 to 160 atoms): 66 to 127 s each on 16 vCPUs (AMD EPYC, Intel Xeon).", "rev-vdW-DF2 force constants of an adsorbate by finite differences in our DFT code, 5 runs (160 atoms): 1,506 to 2,836 s each on 16 vCPUs (AMD EPYC, Intel Xeon).", "rev-vdW-DF2 relaxation with a molecule's height held in our DFT code, with the learned potential PET-MAD choosing the steps, 2 runs (160 atoms): 610 to 988 s each on 16 vCPUs (Intel Xeon)."]}